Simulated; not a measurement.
{"formula": "In3VO7", "space_group": "Cmcm", "property": "vacancy", "of": {"defect": "O vacancy", "charge": 0}, "method": {"name": "r²SCAN supercell, relaxed in a fixed cell", "program": "dft", "known_error": "In 25 pure metals the vacancy's energy was 0.3 eV from the measured one on average and up to 1.1 eV off, and O's in twelve oxides 0.8 eV and up to 1.9; no alloy or metallic compound was checked, and of magnetic compounds only two oxides, whose O vacancies were 0.3 and 0.9 eV too high."}, "notes": ["Only the neutral defect was calculated, though in a crystal with a gap a charged one may cost less.", "An element's sites are numbered in the order in which the structure lists them.", "The remaining notes are on the crystal's structure and ground state.", "The gap in r²SCAN is typically 20 to 30% too narrow, by our tests."], "structure": {"cell": {"a": 10.263, "b": 7.384, "c": 6.953}, "sites": [["In", "4c", 0, 0.4403, 0.25], ["In", "8d", 0.25, 0.25, 0], ["V", "4c", 0, 0.9779, 0.25], ["O", "4a", 0, 0, 0], ["O", "8e", 0.3652, 0, 0], ["O", "8g", 0.1268, 0.1952, 0.25], ["O", "8g", 0.1326, 0.8257, 0.25]], "relaxed_in": "r²SCAN", "starting_structure": "a calculated one from the Alexandria database"}, "values": {"formation_energy_with_its_atom_put_in_its_element_eV": null, "element_as": null, "change_of_net_moment_muB": null}, "ground_state": {"method": "r²SCAN", "program": "dft", "energy_above_hull_meV_per_atom": 66, "magnetic_order": "none"}, "notes_on_the_results": {"notes": ["Its energy isn't settled. Of the 45 atoms over 5.1 Å away, it moves 6 by more than the 0.5 Å that is allowed. The largest such move is O's 0.57 Å, so the supercell may be too small for it, or the crystal unstable. The crystal itself has a lower form, into which the defect lets it relax. With the atom put back, the supercell of 88 atoms relaxes to 6 meV per atom under the crystal, or 0.54 eV in all. There O has moved furthest, by 0.57 Å, and to within 0.1 Å the space group is P1. In a supercell of 88 atoms that repeats every 10.1 Å, the calculation gave 1.05 eV for the vacancy on O4, against O₂ molecules. That is after 0.56 eV was taken off, by an estimate, for electrons or holes that crowd the bands. The vacancy is set against the supercell relaxed without it, which lies 0.54 eV under the undistorted crystal. A lone vacancy's energy in this crystal may be very different, so nothing here counts as a value. A learned potential (PET-OMat) gave DFT its first guess."]}, "run_times": {"this_property": ["The learned potential PET-OMat, relaxations of a supercell with a vacancy (87 atoms, 4 defect positions): 4.0 min on 16 vCPUs (AMD EPYC).", "r²SCAN relaxation in a fixed cell, 13 runs (8 k-points): from 66 s (87 atoms, 9 steps) to 2.8 min (87 atoms, spin-polarised, 17 steps) on 16 vCPUs (AMD EPYC), summing to 21 min.", "r²SCAN single point, 24 runs: from 20 s (87 atoms, 8 k-points) to 1.7 min (87 atoms, 3×3×3 k-mesh, spin-polarised) on 16 vCPUs (AMD EPYC), summing to 20 min.", "r²SCAN single point, 2 runs (22 atoms): 11 s (32 k-points) and 18 s (108 k-points) on 4 vCPUs (AMD EPYC).", "Together these used 12 vCPU-hours.", "Its runs, timed or not, include those on the perfect crystal, but not any shared ones behind its element's energy."]}}